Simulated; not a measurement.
{"formula": "SrLaMg2Ni", "space_group": "P4/mmm", "property": "Bader charges", "method": {"name": "r²SCAN, with Bader's analysis of the density", "program": "our DFT code", "known_error": "In our tests on over 100 crystals, our DFT code's and VASP's mean charges of an element differed by 0.01 e in the median, and by about 0.3 e at most, in perchlorates, where our DFT code's match a calculation with all the electrons."}, "notes": ["A Bader charge is not an oxidation state: in a salt it's usually smaller, and in an alloy it also counts how the atoms share the space.", "Our own script averages the atoms' charges, and gives any maximum of the density on a bond between two like atoms of a non-metal or metalloid to those atoms.", "Electrons between the atoms, as in an electride, count as an atom's unless the density has a maximum there."], "structure": {"cell": {"a": 5.292, "c": 5.077}, "sites": [["Sr", "1a", 0, 0, 0], ["La", "1c", 0.5, 0.5, 0], ["Mg", "2e", 0, 0.5, 0.5], ["Ni", "1d", 0.5, 0.5, 0.5]], "relaxed_in": "r²SCAN", "starting_structure": "a calculated one from the Alexandria database"}, "values": {"mean_charges_e": {"Sr": 1.06, "La": 0.72, "Mg": 0.67, "Ni": -3.13}, "mean_basin_volumes_Å3": {"Sr": 26.0, "La": 31.2, "Mg": 19.4, "Ni": 46.2}}, "ground_state": {"method": "r²SCAN", "program": "our DFT code", "energy_above_hull_meV_per_atom": 44, "magnetic_order": "none"}, "run_times": {"this_property": ["Our DFT code, r²SCAN single point with Bader charges (5 atoms, 600 k-points): 19 s on 4 vCPUs (AMD EPYC)."]}}